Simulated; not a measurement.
{"formula": "Zr2SbSe6", "space_group": "C2/m", "property": "Bader charges", "method": {"name": "r²SCAN+rVV10, with Bader's analysis of the density", "program": "our DFT code", "known_error": "In our tests on over 100 crystals, our DFT code's and VASP's mean charges of an element differed by 0.01 e in the median, and by about 0.3 e at most, in perchlorates, where our DFT code's match a calculation with all the electrons."}, "notes": ["Sites are numbered by element in the order of the structure's list, and are given only where an element's atoms differ by 0.05 e or more.", "A Bader charge is not an oxidation state: in a salt it's usually smaller, and in an alloy it also counts how the atoms share the space.", "Our own script averages the atoms' charges, and gives any maximum of the density on a bond between two like atoms of a non-metal or metalloid to those atoms.", "Electrons between the atoms, as in an electride, count as an atom's unless the density has a maximum there.", "The values leave out spin–orbit coupling."], "values": {"mean_charges_e": {"Zr": 2.02, "Sb": 1.15, "Se": -0.87}, "charges_of_unlike_sites_e": {"Se1": -0.88, "Se2": -1.03, "Se3": -0.69}, "mean_basin_volumes_Å3": {"Zr": 13.4, "Sb": 19.3, "Se": 32.3}}, "structure": {"cell": {"a": 17.107, "b": 3.771, "c": 7.628, "beta": 103.11}, "sites": [["Zr", "4i", 0.3294, 0, 0.6618], ["Sb", "2a", 0, 0, 0], ["Se", "4i", 0.166, 0, 0.0857], ["Se", "4i", 0.1691, 0, 0.5911], ["Se", "4i", 0.494, 0, 0.7347]], "relaxed_in": "r²SCAN+rVV10", "starting_structure": "a calculated one from the Alexandria database"}, "ground_state": {"method": "r²SCAN+rVV10", "program": "our DFT code", "energy_above_hull_meV_per_atom": 56, "magnetic_order": "none"}, "run_times": {"this_property": ["Our DFT code, r²SCAN+rVV10 single point with Bader charges (9 atoms, 392 k-points): 15 s on 16 vCPUs (AMD EPYC)."]}}